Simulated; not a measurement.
{"formula": "FePdPt", "space_group": "C2/c", "property": "relaxed structure and formation energy", "method": {"name": "r²SCAN", "program": "our DFT code", "known_error": "On magnetic metals in our tests, it missed measured formation enthalpies by 0.08 eV per atom and volumes by 2% on average. Its competing phases and elements may have used any of our builds. Put on one zero, their energies agreed within 0.13 meV per atom in nine of ten, but about one magnetic run in fifty ended in another state."}, "notes": ["A learned potential took the relaxation's first steps, and DFT finished it. No distortion of lower symmetry was looked for, except any that an order of spins or orbitals brings, so the crystal may be unstable against one.", "The values with spin–orbit coupling rest on a further run, with no atom moved and the spins started along c. All the others leave it out. In our tests on six compounds, our DFT code and VASP differed by 0.01 eV per atom on average in the coupling's effect on the formation energy.", "The hull is built from a list of measured and predicted phases of these elements, in the same method. Most of those were relaxed by a learned potential and then loosely by DFT, which in a few left the potential's cell as it was.", "In our tests the cohesive energies of 22 transition metals missed by 0.4 eV per atom on average, and a compound carries its elements' errors in proportion.", "The states at the Fermi level are averaged over about 0.1 eV.", "The formation energy is relative to ferromagnetic bcc Fe, fcc Pd (ferromagnetic in r²SCAN, unlike the real metal; the moments lower that metal by about 10 meV per Pd atom) and fcc Pt.", "Our list of phases has no other structure of this formula, so none was compared.", "r²SCAN puts the magnetic metals Cr, Fe and Co too low in energy beside many of their compounds, so one that has been made can seem unstable, most of all where that element is among its competing phases. In our tests, the formation energies of CoSb, Co₂P, Zr₂Co, HfCo₂, FeGe, FeSi and Cr₃Si lay about 0.1 to 0.2 eV per atom above measured ones, but those of Pt's alloys with Cr or Fe (CrPt₃, FePt, FePt₃ and Fe₃Pt) lay about as far below.", "r²SCAN can give a metal moments that are too large, or that the real one lacks, and can choose the wrong order."], "structure": {"cell": {"a": 4.752, "b": 8.11, "c": 4.797, "beta": 111.61}, "sites": [["Fe", "4e", 0, 0.0948, 0.25], ["Pd", "4e", 0, 0.7614, 0.25], ["Pt", "4e", 0, 0.4233, 0.25]], "relaxed_in": "r²SCAN", "before_relaxation": {"source": "a calculated one from the Alexandria database", "space_group": "C2/c", "cell": {"a": 4.777, "b": 8.196, "c": 4.794, "beta": 111.08}, "sites": [["Fe", "4e", 0, 0.092, 0.25], ["Pd", "4e", 0, 0.7599, 0.25], ["Pt", "4e", 0, 0.4226, 0.25]]}}, "values": {"formation_energy_eV_per_atom": -0.226, "energy_above_hull_meV_per_atom": 31, "cohesive_energy_eV_per_atom": 5.04, "band_gap_eV": 0.0, "states_at_fermi_level_per_eV_per_atom": 0.52, "unenhanced_sommerfeld_coefficient_mJ_per_K2_per_mol_of_atoms": 1.23, "density_g_per_cm3": 13.81, "volume_Å3_per_atom": 14.33, "magnetic_order": "ferromagnetic", "kind_of_order_is_decided_in_this_method": true, "net_moment_μB_per_formula_unit": 3.86, "formation_energy_with_spin_orbit_eV_per_atom": -0.215, "band_gap_with_spin_orbit_eV": 0.0, "states_at_fermi_level_with_spin_orbit_per_eV_per_atom": 0.5, "dimensions_of_bonding": 3, "is_polar": false, "nearest_neighbours_Å": {"Fe–Pt": 2.66, "Fe–Pd": 2.67}, "neighbours": {"Fe": "5 Pt (1 at 2.66, 2 at 2.69 and 2 at 2.75 Å), 5 Pd (2 at 2.67, 1 at 2.70 and 2 at 2.73 Å) and 2 Fe at 2.85 Å [cuboctahedron]", "Pd": "5 Fe (2 at 2.67, 1 at 2.70 and 2 at 2.73 Å), 2 Pd at 2.69 Å and 5 Pt (2 at 2.71, 1 at 2.74 and 2 at 2.83 Å) [cuboctahedron]", "Pt": "5 Fe (1 at 2.66, 2 at 2.69 and 2 at 2.75 Å), 2 Pt at 2.70 Å and 5 Pd (2 at 2.71, 1 at 2.74 and 2 at 2.83 Å) [cuboctahedron]"}, "lowest_mixture_of_other_formulas": [{"formula": "FePt", "space_group": "P4/mmm", "share_of_atoms": 0.37, "formation_energy_eV_per_atom": -0.341, "structure_is_from": "the Materials Project"}, {"formula": "Fe2Pd7", "space_group": "Fmmm", "share_of_atoms": 0.333, "formation_energy_eV_per_atom": -0.157, "structure_is_by_analogy": true}, {"formula": "FePdPt2", "space_group": "P4/mmm", "share_of_atoms": 0.296, "formation_energy_eV_per_atom": -0.261, "structure_is_by_analogy": true}], "energy_above_that_mixture_meV_per_atom": 31}, "run_times": {"relaxation_and_ground_state": ["The learned potential PET-OMat, first guess at the structure, which DFT may not use (6 atoms): 10 s on 4 vCPUs (Intel Xeon).", "Our DFT code, r²SCAN single point, 6 runs (6 atoms): from 10 s (448 k-points, light settings) to 29 s (448 k-points, spin-polarised, light settings) on 4 vCPUs, summing to 1.9 min.", "Our DFT code, r²SCAN single point, 11 runs (spin-polarised): from 7 s (12 atoms, 224 k-points, light settings) to 40 s (12 atoms, 594 k-points) on 16 vCPUs (AMD EPYC), summing to 2.8 min.", "Our DFT code, r²SCAN relaxation, 4 runs (spin-polarised): from 14 s (6 atoms, 8×8×8 k-mesh, 6 steps) to 33 s (12 atoms, 240 k-points, 6 steps) on 16 vCPUs (AMD EPYC), summing to 96 s.", "Our DFT code, r²SCAN single point with band energies, 2 runs (6 atoms, 972 k-points, bands at 327 k-points, spin-polarised): 18 to 19 s each on 16 vCPUs (AMD EPYC).", "Our DFT code, r²SCAN single point with density of states (6 atoms, 6×6×6 k-mesh, 12×12×12 k-mesh for the density of states, spin-polarised): 14 s on 16 vCPUs (AMD EPYC).", "Our DFT code, r²SCAN+SOC single point with density of states (6 atoms, 6×6×6 k-mesh, 12×12×12 k-mesh for the density of states): 40 s on 16 vCPUs (AMD EPYC).", "Together these used 1.7 vCPU-hours."]}}